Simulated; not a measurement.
{"formula": "Sr3WN4", "space_group": "Pmn2_1", "property": "point defect", "of": {"defect": "Li on Sr's site", "site": ["Sr", "2a", 0, 0.1437, 0]}, "method": {"name": "HSE06 supercell at one k-point, with the atoms held where r²SCAN left them after a search in PBEsol, and corrected for its size", "program": "VASP 6.6.1, with our DFT code for the band gap and the permittivities, and pydefect 0.10.1 for the correction", "known_error": "Only two deep acceptors' levels were checked, which were 0.06 and 0.13 eV deeper than measured; it binds localised holes less deeply than our study in r²SCAN, by up to 2 eV in the widest gaps."}, "notes": ["Charges from +1 to −1 were calculated, in a supercell of 64 atoms whose images lie 11.4 Å apart. There, at one mean-value k-point, away from Γ, VASP relaxed eleven defect structures with PBEsol, and then, with r²SCAN, the best at each charge that the defect held. A relaxation stops, often at its first step in the second functional, once it is predicted to gain under 4 meV more in the first or 8 meV in the second, and that gain is counted. One that runs out of steps may have up to 50 meV left. The size correction (after Kumagai and Oba) uses a static permittivity of 8.9 to 11.7 by axis. Of two sites it is on the one that is lowest at a charge of −1, by 0.10 eV in PBEsol. Its other charges were started only there, and on another site its levels may differ.", "Only the nearest neighbours are listed, so longer bonds may be left out.", "The remaining notes are on the crystal's structure and ground state.", "The gap in r²SCAN is typically 20 to 30% too narrow, by our tests."], "caution": "Some of these results are doubtful; see the notes after them.", "structure": {"cell": {"a": 7.922, "b": 6.885, "c": 5.69}, "sites": [["Sr", "2a", 0, 0.1437, 0], ["Sr", "4b", 0.2433, 0.3255, 0.4989], ["W", "2a", 0, 0.821, 0.4662], ["N", "2a", 0, 0.0878, 0.5459], ["N", "2a", 0, 0.8161, 0.142], ["N", "4b", 0.2023, 0.692, 0.5525]], "relaxed_in": "r²SCAN", "starting_structure": "a calculated one from the Open Quantum Materials Database"}, "values": {"host_band_gap_eV": 3.13, "stable_charges": [0, -1], "further_charges_may_be_stable": true, "transition_levels": [{"charges": "0/-1", "above_valence_band_eV": null, "below_conduction_band_eV": null}]}, "ground_state": {"method": "r²SCAN", "program": "our DFT code", "energy_above_hull_meV_per_atom": 49, "magnetic_order": "none"}, "notes_on_the_results": {"notes": ["VASP then ran HSE06 on two of the defect's structures and on the perfect cell, with the atoms held. Those are the states that were stable in r²SCAN or might become so, and the hybrid hasn't tested any other charge. The valence-band top is the perfect cell's highest level, moved by r²SCAN's step from its k-point to the true top, and the gap of 3.1 eV is HSE06's by our DFT code. These values leave out spin–orbit coupling, which hardly changes the ground state's gap.", "A carrier is widely spread in the hybrid. In so small a cell its exchange with itself and the size correction then make its level too deep, so that isn't settled. In our tests such acceptors came out 0.15 to 0.35 eV deeper than measured.", "As the Fermi level rises through the gap, the defect's charge goes from 0 to −1. (0/−1) isn't settled, and came out 0.42 eV above the valence-band top and 2.71 eV below the conduction-band bottom. No positive state was found to be stable in the gap (but no starting structure put a second hole into the first one's distortion).", "Counting from the valence-band top, the study from r²SCAN's energies, in the same gap, has (0/−1) at 0.58 eV. That study's energy at a charge of 0 isn't plain r²SCAN's, whose self-interaction tends to spread a carrier. The trapped hole's energy is taken from its orbital, as calculated in the same structure without that carrier.", "At a charge of −1, it has 3 N at 2.01 to 2.24 Å, where Sr had 4 N at 2.40 to 2.63 Å (of which 1 N is now 3.76 Å away), and lies 0.8 Å off the site. At a charge of 0, with one unpaired electron and 76% of the atoms' spin on two N and one W, it has 3 N at 2.01 to 2.22 Å, where Sr had 4 N at 2.40 to 2.63 Å (of which 1 N is now 3.69 Å away), and lies 0.8 Å off the site.", "At a charge of 0, HSE06 leaves a force of 0.7 eV/Å, net of any in the perfect cell, on an atom, so that state might gain up to some tenths of an eV by relaxing. At a charge of 0 a carrier has a wide orbital, which in so small a cell gains up to 0.11 eV too much by exchange with itself, so it may be bound that much less. With self-interaction taken out, the study in r²SCAN traps a hole 0.58 eV from the valence-band top, at a charge of 0. Methods can differ by half an eV or more on such a carrier, even on one structure.", "HSE06 often makes so wide a gap too narrow, by a few tenths of an eV or, in the widest, by over 2 eV, so levels may lie further from one edge or both than is given, and one just inside the true gap may be missed.", "The remaining notes are on the crystal's structure and ground state.", "The crystal lies 49 meV per atom above another structure of this formula, one built by analogy with a form of Sr₃MoN₄, in space group C2/c."]}, "run_times": {"this_property": ["Our DFT code, r²SCAN single point (16 atoms, 36 k-points): 10 s on 4 vCPUs (AMD EPYC).", "Our DFT code, HSE06 single point with band energies (16 atoms, 36 k-points, bands at 1 k-point): 65 s on 16 vCPUs (AMD EPYC).", "Our DFT code, r²SCAN single point with band energies (16 atoms, 90 k-points, bands at 4 k-points): 20 s on 4 vCPUs (AMD EPYC).", "Our DFT code, r²SCAN DFPT Γ-point phonons, permittivity and Born charges with their ground state (16 atoms, 48 k-points, further k-points of its own for the field's response): 57 s on 16 vCPUs (AMD EPYC).", "pydefect, finite-size charge corrections, 24 runs: 2 to 3 s each on 4 vCPUs (AMD EPYC), summing to 54 s.", "Its runs, timed or not, include those on the perfect crystal, and the semilocal search for the defect's structures."]}}